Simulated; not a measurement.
{"formula": "Nb3MoMn2", "space_group": "P4/mmm", "property": "altermagnetism and spin splitting", "method": {"name": "r²SCAN", "program": "dft", "known_error": "Its classing of a given order agreed with a second analysis for all 137 antiferromagnets in our tests, so it is as sure as the calculated order and structure."}, "notes": ["The remaining notes are on the crystal's structure and ground state.", "r²SCAN can give a metal moments that are too large, or that the real one lacks, and can choose the wrong order."], "values": {"is_altermagnet": false, "largest_spin_moment_within_a_sphere_μB": 2.57}, "structure": {"cell": {"a": 3.185, "c": 9.373}, "sites": [["Nb", "1a", 0, 0, 0], ["Nb", "2g", 0, 0, 0.3325], ["Mo", "1d", 0.5, 0.5, 0.5], ["Mn", "2h", 0.5, 0.5, 0.16]], "relaxed_in": "r²SCAN", "starting_structure": "a calculated one from the Alexandria database"}, "ground_state": {"method": "r²SCAN", "program": "dft", "energy_above_hull_meV_per_atom": 82, "magnetic_order": "antiferromagnetic"}, "notes_on_the_results": {"notes": ["In the calculated order, spins are parallel out to 5.41 Å, and opposed in 1/5 of the Mn–Mn pairs at 6.37 Å and in none at 7.04 Å. The real crystal's pattern can be another.", "It isn't an altermagnet, since a translation takes one spin's atoms to the other's, which makes the two spins' bands the same at every k-point. None of the orders that were searched is one."]}}